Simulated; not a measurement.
{"formula": "CsAg3S2", "space_group": "C2/m", "property": "elastic stiffness", "method": {"name": "r²SCAN, from the stresses under strains of about 1% with the atoms relaxed, at 0 K", "program": "dft", "known_error": "In our tests of r²SCAN on semiconductors and insulators without moments, the bulk modulus was typically 6% from the measured one (167 crystals), and the shear modulus 4%, mostly too high (57)."}, "notes": ["The constants are the independent ones, in Voigt's notation, with x along a and y in the plane of a and b.", "The first three moduli are a polycrystal's, as Hill's means of Reuss's and Voigt's bounds, and they give the sound speeds and the Debye temperature. The hydrostatic bulk modulus is a single crystal's, in the limit of zero pressure. The minimum conductivity is Cahill's estimate of what vibrations alone would carry in the same solid fully disordered, at high temperature, and isn't the crystal's.", "An elastically stable crystal can still have unstable vibrations.", "The remaining notes are on the crystal's structure and ground state.", "A real form can lie above another if it is made at high pressure or temperature. DFT can also misrank two forms, as r²SCAN puts rutile above anatase, and hcp Co above bcc.", "r²SCAN puts Cu's and Ag's filled d levels too high, so such a compound's gap is typically 0.6 to 1.1 eV too narrow, and can close."], "values": {"bulk_modulus_GPa": 35.9, "shear_modulus_GPa": 13.3, "young_modulus_GPa": 35.6, "poisson_ratio": 0.33, "elastically_stable": true, "elastic_constants_GPa": {"C11": 68.4, "C12": 24.8, "C13": 23.1, "C22": 62.7, "C23": 24.5, "C33": 50.4, "C44": 15.1, "C55": 13.7, "C66": 9.8, "C15": -3.6, "C25": 3.7, "C35": 3.3, "C46": 6.4}, "density_g_per_cm3": 5.89, "hydrostatic_bulk_modulus_GPa": 35.5, "bulk_modulus_bounds_GPa": [35.5, 36.3], "shear_modulus_bounds_GPa": [11.7, 15.0], "universal_anisotropy_index": 1.4, "bulk_over_shear_modulus": 2.69, "young_moduli_along_x_y_z_GPa": [51.8, 46.8, 37.1], "linear_compressibilities_along_x_y_z_per_TPa": [7.1, 8.36, 12.7], "longitudinal_sound_speed_km_per_s": 3.02, "transverse_sound_speed_km_per_s": 1.5, "mean_sound_speed_km_per_s": 1.69, "debye_temperature_K": 173, "minimum_lattice_thermal_conductivity_W_per_m_K": 0.4}, "structure": {"cell": {"a": 16.147, "b": 4.325, "c": 9.118, "beta": 112.88}, "sites": [["Cs", "4i", 0.1343, 0, 0.0414], ["Ag", "4i", 0.0601, 0, 0.4056], ["Ag", "4i", 0.3104, 0, 0.5824], ["Ag", "4i", 0.4053, 0, 0.3561], ["S", "4i", 0.1918, 0, 0.689], ["S", "4i", 0.4769, 0, 0.7631]], "relaxed_in": "r²SCAN", "starting_structure": "a measured one from the Crystallography Open Database"}, "ground_state": {"method": "r²SCAN", "program": "dft", "energy_above_hull_meV_per_atom": 21, "magnetic_order": "none"}, "notes_on_the_results": {"notes": ["The remaining notes are on the crystal's structure and ground state.", "The crystal lies 21 meV per atom above another structure of this formula, one built by analogy with a form of CsAu₃S₂, in space group P-3m1."]}, "run_times": {"this_property": ["r²SCAN relaxation in a fixed cell for the elastic constants, 9 runs (12 atoms, 200 k-points): from 18 s (2 steps) to 51 s (5 steps) on 16 vCPUs (AMD EPYC), summing to 5.0 min.", "r²SCAN single point for the elastic constants (12 atoms, 200 k-points): 11 s on 16 vCPUs (AMD EPYC).", "Together these used 84 vCPU-minutes."]}}